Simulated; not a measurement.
{"formula": "C6H4O2NI", "space_group": "P2_1", "property": "electric field gradients and quadrupole couplings", "method": {"name": "r²SCAN+rVV10", "program": "dft", "known_error": "In our tests on 74 crystals, 83 quadrupole couplings of various elements lay typically 10% from the measured ones, and within 25% four times in five, though small ones can be far off."}, "notes": ["The gradients are for atoms at rest. Vzz is the tensor's principal value of largest size. A coupling is the size of eQVzz/h, for the isotope's tabulated quadrupole moment Q (Stone, IAEA, INDC(NDS)-0833, 2021). A site's number counts its element's sites in the structure's order.", "Spin–orbit coupling is left out, which can move the gradients at and beside I. In our tests it moved some heavy elements' by next to nothing, and Bi's in Bi₂Se₃ by over half.", "Our tests had no ²H, and no ¹⁴N in a molecule. Where water or a CH₃, NH₃ or NH₄ group turns, a measured coupling is an average, and can be far smaller.", "The remaining notes are on the crystal's structure and ground state.", "In a crystal of molecules, the gap in r²SCAN+rVV10 was typically 35 to 45% narrower than by G₀W₀ in our tests.", "With spin–orbit coupling a gap in r²SCAN+rVV10 is usually too narrow, so it needn't be nearer the real one than the gap without."], "values": {"sites": {"C1": {"Vzz_1e21_V_per_m2": -2.95, "asymmetry": 0.35}, "C2": {"Vzz_1e21_V_per_m2": 2.9, "asymmetry": 0.26}, "C3": {"Vzz_1e21_V_per_m2": -3.04, "asymmetry": 0.62}, "C4": {"Vzz_1e21_V_per_m2": 3.12, "asymmetry": 0.22}, "C5": {"Vzz_1e21_V_per_m2": 3.41, "asymmetry": 0.28}, "C6": {"Vzz_1e21_V_per_m2": 3.27, "asymmetry": 0.18}, "H1": {"Vzz_1e21_V_per_m2": 2.88, "asymmetry": 0.05, "isotope": "2H", "quadrupole_coupling_size_MHz": 0.199, "highest_NQR_line_MHz": 0.152}, "H2": {"Vzz_1e21_V_per_m2": 2.83, "asymmetry": 0.06, "isotope": "2H", "quadrupole_coupling_size_MHz": 0.196, "highest_NQR_line_MHz": 0.149}, "H3": {"Vzz_1e21_V_per_m2": 2.87, "asymmetry": 0.04, "isotope": "2H", "quadrupole_coupling_size_MHz": 0.198, "highest_NQR_line_MHz": 0.15}, "H4": {"Vzz_1e21_V_per_m2": 2.78, "asymmetry": 0.04, "isotope": "2H", "quadrupole_coupling_size_MHz": 0.192, "highest_NQR_line_MHz": 0.146}, "O1": {"Vzz_1e21_V_per_m2": -22.1, "asymmetry": 0.65, "isotope": "17O", "quadrupole_coupling_size_MHz": 13.7, "highest_NQR_line_MHz": 3.84}, "O2": {"Vzz_1e21_V_per_m2": -22.0, "asymmetry": 0.67, "isotope": "17O", "quadrupole_coupling_size_MHz": 13.6, "highest_NQR_line_MHz": 3.8}, "N": {"Vzz_1e21_V_per_m2": -2.38, "asymmetry": 0.08, "isotope": "14N", "quadrupole_coupling_size_MHz": 1.18, "highest_NQR_line_MHz": 0.907}, "I": {"Vzz_1e21_V_per_m2": 109, "asymmetry": 0.07, "Vzz_axis": "towards a neighbouring C", "isotope": "127I", "quadrupole_coupling_size_MHz": 1811, "highest_NQR_line_MHz": 543}}}, "structure": {"cell": {"a": 5.912, "b": 5.145, "c": 11.749, "beta": 105.06}, "sites": [["C", "2a", 0.0003, 0, 0.3106], ["C", "2a", 0.0768, 0.7926, 0.2553], ["C", "2a", 0.0859, 0.1694, 0.8352], ["C", "2a", 0.232, 0.5823, 0.7231], ["C", "2a", 0.319, 0.2451, 0.8715], ["C", "2a", 0.3903, 0.4537, 0.8144], ["H", "2a", 0.2563, 0.7263, 0.2796], ["H", "2a", 0.2897, 0.7454, 0.6795], ["H", "2a", 0.4404, 0.1448, 0.9426], ["H", "2a", 0.4303, 0.0207, 0.1574], ["O", "2a", 0.1481, 0.84, 0.9729], ["O", "2a", 0.2033, 0.3932, 0.1379], ["N", "2a", 0.0045, 0.9525, 0.8943], ["I", "2a", 0.2451, 0.1964, 0.4443]], "relaxed_in": "r²SCAN+rVV10", "starting_structure": "a measured one from the Crystallography Open Database"}, "ground_state": {"method": "r²SCAN+rVV10", "program": "dft", "energy_above_hull_meV_per_atom": 500, "magnetic_order": "none"}, "notes_on_the_results": {"notes": ["Among the atoms of I, Vzz lies along 2 different directions.", "By Löwdin's projections, I's p orbital along the axis of Vzz holds 1.10 electrons, and the two across it 1.94 each on average. These counts move charge from anions to cations, so they compare only between sites with like neighbours, and to about 0.03 electron. In our tests such counts followed large changes of a gradient, but not always those of about 10%.", "The remaining notes are on the crystal's structure and ground state.", "Another structure of this formula, a measured one (COD 4317752) in space group P2_1/c, made of separate C₆H₄O₂NI molecules whose atoms are bonded differently, lies 231 meV per atom below the crystal."]}, "run_times": {"this_property": ["r²SCAN+rVV10 single point with electric field gradients (28 atoms, 120 k-points): 19 s on 16 vCPUs (Intel Xeon).", "r²SCAN+rVV10 single point (28 atoms, 120 k-points): 26 s on 16 vCPUs (AMD EPYC).", "Together these used 12 vCPU-minutes."]}}